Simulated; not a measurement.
{"material": "amorphous Hf₈₀Al₂₀ oxide", "nominal_atomic_percent": {"Al": 6.9, "Hf": 27.59, "O": 65.52}, "how_its_cells_were_made": "The learned potential PET-MAD-S 1.6 cooled 6 melts of about 100 atoms (starting temperature 4100 to 4400 K) at 90 to 98 K/ps, with its pressure corrected to DFT's, to 45% of their starting temperature, and then to 300 K in a few ps. VASP, in r²SCAN+rVV10 without spin, then relaxed each glass's atoms and volume at 0 K. Springs kept the hot anions from pairing. So fast a quench leaves more disorder than a real glass has, and the composition may really crystallise or unmix.", "cell": "Number 3 of 6. One cell's values scatter about the glass's.", "atoms_in_the_cell": {"Al": 6, "Hf": 28, "O": 65}, "structure": {"method": "A learned potential's quench, last relaxed in r²SCAN+rVV10 by our DFT code.", "cubic_cell_side_angstrom": 10.556, "positions_angstrom": {"Al": [[7.82, 2.78, 1.58], [4.52, 8.96, 3.76], [9.05, 6.25, 6.22], [4.13, 6.12, 2.57], [3.14, 2.17, 1.23], [2.64, 0.47, 4.01]], "Hf": [[2.32, 10.3, 9.29], [6.54, 4.2, 3.94], [2.53, 4.92, 0.1], [2.51, 8.32, 6.57], [6.17, 0.8, 4.03], [8.0, 9.89, 6.25], [0.76, 5.8, 3.89], [0.54, 2.5, 10.08], [4.44, 1.1, 6.6], [8.04, 7.95, 3.44], [9.59, 9.52, 0.84], [5.68, 10.03, 0.5], [8.78, 2.82, 6.34], [4.46, 7.34, 9.51], [8.79, 5.65, 1.07], [7.72, 7.59, 8.68], [0.57, 7.65, 8.94], [0.52, 8.97, 4.08], [8.15, 4.17, 8.9], [8.06, 0.8, 9.14], [0.68, 0.62, 6.62], [2.24, 8.1, 1.33], [5.93, 7.06, 5.63], [3.33, 3.36, 4.47], [1.17, 4.64, 7.2], [5.4, 2.49, 9.8], [4.76, 4.67, 7.55], [9.7, 1.23, 3.67]], "O": [[1.88, 9.9, 5.41], [9.54, 4.05, 10.46], [5.59, 6.8, 7.74], [8.04, 0.98, 4.85], [7.45, 4.51, 1.98], [6.6, 2.25, 2.73], [0.41, 8.33, 2.14], [6.06, 4.3, 9.02], [7.5, 2.44, 7.93], [0.91, 9.36, 7.79], [2.86, 8.17, 8.66], [7.81, 5.95, 9.82], [4.33, 0.02, 4.61], [5.07, 7.3, 3.42], [8.23, 7.57, 1.57], [10.02, 3.47, 7.9], [9.09, 9.81, 2.94], [4.53, 4.53, 3.17], [4.26, 8.18, 5.61], [7.39, 2.53, 10.45], [4.02, 6.52, 0.8], [10.4, 5.16, 5.71], [4.04, 3.54, 0.37], [10.17, 5.53, 2.38], [1.37, 6.63, 10.53], [3.45, 10.28, 7.56], [7.28, 6.2, 4.24], [5.32, 2.52, 4.98], [9.37, 2.15, 2.02], [1.55, 4.06, 9.12], [8.23, 3.5, 4.57], [9.35, 8.18, 9.91], [7.77, 7.64, 6.52], [9.61, 6.77, 7.88], [3.76, 9.14, 0.17], [1.59, 7.44, 4.94], [7.73, 10.27, 0.46], [2.88, 9.22, 2.99], [1.06, 9.2, 10.46], [6.23, 0.33, 6.34], [5.44, 5.11, 5.65], [4.46, 2.61, 7.95], [2.1, 1.16, 0.17], [1.32, 1.37, 8.37], [9.85, 0.78, 10.18], [3.18, 1.89, 2.99], [4.65, 1.21, 0.73], [5.96, 0.58, 9.28], [9.91, 9.87, 5.47], [6.17, 8.27, 9.95], [3.65, 5.53, 8.96], [1.61, 3.39, 1.05], [8.04, 4.88, 6.94], [9.63, 7.36, 4.51], [1.63, 4.1, 4.02], [2.98, 4.27, 6.41], [6.79, 9.01, 4.66], [1.55, 6.56, 7.41], [2.66, 1.67, 5.55], [10.48, 2.09, 5.4], [2.37, 6.36, 2.57], [0.93, 0.39, 3.37], [9.24, 0.84, 7.31], [7.84, 9.55, 8.22], [5.68, 9.89, 2.55]]}}, "density": {"method": "The volume that VASP's r²SCAN+rVV10 gave after the learned potential's quench.", "known_error": "It was 4% from the measured density (root mean square) in 45 oxide glasses and dense films.", "g_per_cm3": 8.75}, "thermal_conductivity": {"method": "Calculated by the harmonic theory of Allen and Feldman, in r²SCAN+rVV10 without spin, by our plane-wave PAW DFT code. That relaxed the cell's atoms again at its volume, to 0.003 eV/Å, and found its force constants by perturbation theory, at 500 eV and Γ. They were interpolated to 4×4×4 wavevectors, with the long-ranged forces of the Born charges. A mode's diffusivity sums its couplings to the others by the heat flux, and we gave that sum's delta function a Gaussian's standard deviation of 1.2 meV, which is four spacings of the lower half of the modes. The modes have Bose–Einstein statistics, and the structure is frozen at every temperature. Anharmonicity, the long free paths of sound waves, any electrons' heat and a film's interfaces are left out.", "known_error": "It usually reads low, and it failed its check on films. For about 55 bulk oxide glasses at room temperature, it gave a median 0.8 of the measured value, and 0.65 to 1.1 for eight in ten. About a quarter of those were measured as diffusivities, which we multiplied by our own heat capacities. For 19 oxide and nitride films the median was 0.8 too, but that range was 0.5 to 1.6, and it predicted the changes between one laboratory's films no better than assuming none. In–Zn and In–Ga–Zn oxides read 0.45 to 0.75, and no oxide of Hf or Zr could be checked. Other temperatures are nearly unchecked, and the cold values can be much lower still, as Si₃N₄'s was at 100 K.", "at_300_k_w_per_m_k": 0.853, "along_x_y_and_z_at_300_k_w_per_m_k": [0.829, 0.845, 0.884], "by_temperature_w_per_m_k": {"100 K": 0.395, "150 K": 0.558, "200 K": 0.687, "250 K": 0.783, "300 K": 0.853, "400 K": 0.942, "500 K": 0.992, "600 K": 1.02}}, "dielectric_response": {"method": "Perturbation theory in r²SCAN+rVV10 by our DFT code, on a shifted 2×2×2 mesh, with the ions' part from the harmonic modes at Γ. One soft mode can dominate that part in a cell.", "known_error": "These weren't themselves checked against measurements. In 356 oxide cells both constants were a median 2% above those of a method in VASP, whose static constant erred by about 25% against measured oxides. That one was 1.6 to 1.8 times too high for five of nine films with much La or Zr, and only 0.4 to 0.6 of the four highest measured constants, those of Nb₂O₅, SrTa₂O₆, LaLuO₃ and a bismuth borate.", "electronic_dielectric_constant": 4.19, "static_dielectric_constant": 18.2, "mean_born_charges_e": {"Al": 3.09, "Hf": 4.9, "O": -2.39}}, "run_times": ["r²SCAN+rVV10 relaxation, perturbation theory with a field and Allen–Feldman sums in our DFT code (99 atoms): 769 s on 16 vCPUs (AMD EPYC)."]}